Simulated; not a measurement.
{"formula": "Na10SrSn12", "space_group": "I-43m", "property": "Mössbauer parameters", "of": {"nucleus": "119Sn"}, "method": {"name": "r²SCAN", "program": "dft", "known_error": "In our tests its isomer shifts missed 27 measured ones by 0.12 mm/s on average, and its splittings were typically a quarter off, and too large for tin(II)."}, "notes": ["The parameters are for atoms at rest. Velocities are for the γ ray of 23.87 keV. The splitting has the sign of eQVzz, for the excited level's tabulated quadrupole moment Q of −132 mb (Stone, IAEA, INDC(NDS)-0833, 2021).", "The isomer shift is against CaSnO₃ or SnO₂, from the density at the nucleus by a straight line that is fitted to the measured shifts of 27 sites. How well it ranks similar crystals hasn't been tested.", "Spin–orbit coupling is left out, which can move the gradients at and beside Sn. In our tests it moved some heavy elements' by next to nothing, and Bi's in Bi₂Se₃ by over half."], "values": {"sites": {"Sn": {"isomer_shift_mm_per_s": 2.28, "quadrupole_splitting_mm_per_s": 0.85, "Vzz_1e21_V_per_m2": -9.48, "asymmetry": 0.72, "Vzz_axis": "at 57° to its shortest bond (to Sn)"}}}, "structure": {"cell": {"a": 11.261}, "sites": [["Na", "8c", 0.1941, 0.1941, 0.1941], ["Na", "12d", 0.25, 0.5, 0], ["Sr", "2a", 0, 0, 0], ["Sn", "24g", 0.0917, 0.0917, 0.7202]], "relaxed_in": "r²SCAN", "starting_structure": "a measured one from the Crystallography Open Database"}, "ground_state": {"method": "r²SCAN", "program": "dft", "energy_above_hull_meV_per_atom": 0, "magnetic_order": "none"}, "notes_on_the_results": {"notes": ["By Löwdin's projections, Sn's valence shell holds 1.55 s and 2.97 p electrons, of which the p orbital along the axis of Vzz holds 1.12 electrons, and the two across it 0.92 each on average. These counts move charge from anions to cations, so they compare only between sites with like neighbours, and to about 0.03 electron. In our tests an imbalance of under 0.2 electron followed the gradient poorly. In a few test crystals an s electron was worth about +3.6 mm/s of shift, and a p electron −0.4.", "The remaining notes are on the crystal's structure and ground state.", "At its size, the gap in r²SCAN is typically 20 to 40% too narrow, by our tests, and can be under half the real one."]}, "run_times": {"this_property": ["r²SCAN single point with electric field gradients (23 atoms, 4×4×4 k-mesh): 23 s on 4 vCPUs (AMD EPYC).", "r²SCAN single point (23 atoms, 4×4×4 k-mesh): 45 s on 4 vCPUs (AMD EPYC).", "Together these used 4.5 vCPU-minutes."]}}